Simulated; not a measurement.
{"series": "Ions by the loss of O from ZrOIₙ, in the gas", "what_changes": "the number of I ligands, n", "about": "These values are gathered from the members' own records, and the series may have further members that aren't given here. A pair of members is compared in the methods that have both. The methods disagree on it if two put it in opposite orders, each by more than any stated margin, and it's otherwise too close to tell if one is within that margin. Signs are counted likewise. A percentage is null where the mean size is within the margin. Agreement between methods doesn't show that they're right.", "quantities": [{"quantity": "the threshold at 0 K of dissociative attachment, with the electron on what is lost, in eV", "methods_and_checks": ["A threshold is the least energy that an electron has to bring for the parts at rest, with no barrier or resonance calculated, and a negative one means that the step gives out energy. Single points in PySCF, in a triple-zeta basis with diffuse functions (quadruple zeta for CCSD(T)), on ωB97X-D3(BJ) structures, with a shared spin–orbit shift and, unless the value is vertical, zero-point energy. A member may never have been made. Each ion has the lowest form that any start reached. Other isomers weren't searched for, and may lie lower. Thresholds of attachment aren't checked against measurements."], "members": [{"member": "e⁻ + ZrO → Zr + O⁻", "note": "The methods disagree on the spin of ZrO: the triplet is lower in PBE0-D3(BJ) and r²SCAN-D4, by up to 0.09 eV. The relaxed ZrO is taken as the singlet in every method. In ωB97M-V, ZrO is a mixture of spins (⟨S²⟩ is 0.49, against 0.00 for a pure singlet), and no energy is corrected for that. Its own record has more doubts.", "ωB97M-V": 6.13, "PBE0-D3(BJ)": 6.39, "r²SCAN-D4": 6.46, "B2GP-PLYP-D3(BJ)": 6.47, "CCSD(T)": 6.44}, {"member": "e⁻ + ZrOI → ZrI + O⁻", "note": "ωB97M-V is 0.36 eV from CCSD(T) for this value, so the main value is unsure. The doublet of ZrI lies too close to its quartet to be sure of its spin.", "ωB97M-V": 6.32, "PBE0-D3(BJ)": 6.26, "r²SCAN-D4": 6.33, "B2GP-PLYP-D3(BJ)": 6.65, "CCSD(T)": 6.68}, {"member": "e⁻ + ZrOI2 → ZrI2 + O⁻", "ωB97M-V": 6.1, "PBE0-D3(BJ)": 6.04, "r²SCAN-D4": 6.12, "B2GP-PLYP-D3(BJ)": 6.37, "CCSD(T)": 6.36}], "agreement": {"margin": 0.05, "all methods": {"on_each_member's_sign": {"agree": 3, "disagree": 0}, "on_each_pair's_order": {"agree": 1, "disagree": 1, "too_close_to_tell": 1}}, "PBE0-D3(BJ) against ωB97M-V": {"on_each_member's_sign": {"agree": 3, "disagree": 0}, "on_each_pair's_order": {"agree": 1, "disagree": 1, "too_close_to_tell": 1}, "mean_difference": 0.0467, "mean_absolute_difference_as_percent_of_the_mean_size": 2.0, "mean_absolute_difference_in_changes_between_members_as_percent_of_their_mean_size": 145.5}, "r²SCAN-D4 against ωB97M-V": {"on_each_member's_sign": {"agree": 3, "disagree": 0}, "on_each_pair's_order": {"agree": 1, "disagree": 1, "too_close_to_tell": 1}, "mean_difference": 0.12, "mean_absolute_difference_as_percent_of_the_mean_size": 1.9, "mean_absolute_difference_in_changes_between_members_as_percent_of_their_mean_size": 145.5}, "B2GP-PLYP-D3(BJ) against ωB97M-V": {"on_each_member's_sign": {"agree": 3, "disagree": 0}, "on_each_pair's_order": {"agree": 2, "disagree": 0, "too_close_to_tell": 1}, "mean_difference": 0.313, "mean_absolute_difference_as_percent_of_the_mean_size": 5.1, "mean_absolute_difference_in_changes_between_members_as_percent_of_their_mean_size": 31.8}, "CCSD(T) against ωB97M-V": {"on_each_member's_sign": {"agree": 3, "disagree": 0}, "on_each_pair's_order": {"agree": 2, "disagree": 0, "too_close_to_tell": 1}, "mean_difference": 0.31, "mean_absolute_difference_as_percent_of_the_mean_size": 5.0, "mean_absolute_difference_in_changes_between_members_as_percent_of_their_mean_size": 45.5}}}, {"quantity": "the threshold at 0 K of dissociative ionisation, in eV", "methods_and_checks": ["A threshold is the least energy that an electron has to bring for the parts at rest, with no barrier or resonance calculated, and a negative one means that the step gives out energy. Single points in PySCF, in a triple-zeta basis with diffuse functions (quadruple zeta for CCSD(T)), on ωB97X-D3(BJ) structures, with a shared spin–orbit shift and, unless the value is vertical, zero-point energy. A member may never have been made. Each ion has the lowest form that any start reached. Other isomers weren't searched for, and may lie lower. The check that follows covers only the members that are marked as within it. On 16 measured thresholds of dissociative ionisation (of halomethanes, three hydrides and three carbonyls), ωB97M-V is off by a mean of 0.25 eV (2.1%), which passes the limit of 3% that was set beforehand, as do its trends."], "members": [{"member": "e⁻ + ZrO → Zr⁺ + O + 2 e⁻", "note": "The methods disagree on the spin of ZrO: the triplet is lower in PBE0-D3(BJ) and r²SCAN-D4, by up to 0.09 eV. The relaxed ZrO is taken as the singlet in every method. CCSD(T) is unsure, since its triples move it by 0.78 eV for this value. Its own record has more doubts.", "ωB97M-V": 14.16, "PBE0-D3(BJ)": 14.08, "r²SCAN-D4": 14.31, "B2GP-PLYP-D3(BJ)": 14.36, "CCSD(T)": 14.46}, {"member": "e⁻ + ZrOI → ZrI⁺ + O + 2 e⁻", "ωB97M-V": 14.24, "PBE0-D3(BJ)": 14.13, "r²SCAN-D4": 14.37, "B2GP-PLYP-D3(BJ)": 14.37, "CCSD(T)": 14.45}, {"member": "e⁻ + ZrOI2 → ZrI2⁺ + O + 2 e⁻", "ωB97M-V": 14.64, "PBE0-D3(BJ)": 14.39, "r²SCAN-D4": 14.57, "B2GP-PLYP-D3(BJ)": 14.67, "CCSD(T)": 14.75}], "agreement": {"margin": 0.05, "all methods": {"on_each_member's_sign": {"agree": 3, "disagree": 0}, "on_each_pair's_order": {"agree": 2, "disagree": 0, "too_close_to_tell": 1}}, "PBE0-D3(BJ) against ωB97M-V": {"on_each_member's_sign": {"agree": 3, "disagree": 0}, "on_each_pair's_order": {"agree": 2, "disagree": 0, "too_close_to_tell": 1}, "mean_difference": -0.147, "mean_absolute_difference_as_percent_of_the_mean_size": 1.0, "mean_absolute_difference_in_changes_between_members_as_percent_of_their_mean_size": 35.4}, "r²SCAN-D4 against ωB97M-V": {"on_each_member's_sign": {"agree": 3, "disagree": 0}, "on_each_pair's_order": {"agree": 3, "disagree": 0}, "mean_difference": 0.07, "mean_absolute_difference_as_percent_of_the_mean_size": 0.8, "mean_absolute_difference_in_changes_between_members_as_percent_of_their_mean_size": 45.8}, "B2GP-PLYP-D3(BJ) against ωB97M-V": {"on_each_member's_sign": {"agree": 3, "disagree": 0}, "on_each_pair's_order": {"agree": 2, "disagree": 0, "too_close_to_tell": 1}, "mean_difference": 0.12, "mean_absolute_difference_as_percent_of_the_mean_size": 0.8, "mean_absolute_difference_in_changes_between_members_as_percent_of_their_mean_size": 35.4}, "CCSD(T) against ωB97M-V": {"on_each_member's_sign": {"agree": 3, "disagree": 0}, "on_each_pair's_order": {"agree": 2, "disagree": 0, "too_close_to_tell": 1}, "mean_difference": 0.207, "mean_absolute_difference_as_percent_of_the_mean_size": 1.4, "mean_absolute_difference_in_changes_between_members_as_percent_of_their_mean_size": 39.6}}}, {"quantity": "the threshold at 0 K of dissociative attachment, with the electron on what remains, in eV", "methods_and_checks": ["A threshold is the least energy that an electron has to bring for the parts at rest, with no barrier or resonance calculated, and a negative one means that the step gives out energy. Single points in PySCF, in a triple-zeta basis with diffuse functions (quadruple zeta for CCSD(T)), on ωB97X-D3(BJ) structures, with a shared spin–orbit shift and, unless the value is vertical, zero-point energy. A member may never have been made. Each ion has the lowest form that any start reached. Other isomers weren't searched for, and may lie lower. Thresholds of attachment aren't checked against measurements."], "members": [{"member": "e⁻ + ZrO → Zr⁻ + O", "note": "The methods disagree on the spin of ZrO: the triplet is lower in PBE0-D3(BJ) and r²SCAN-D4, by up to 0.09 eV. The relaxed ZrO is taken as the singlet in every method. In ωB97M-V, ZrO is a mixture of spins (⟨S²⟩ is 0.49, against 0.00 for a pure singlet), and no energy is corrected for that. Its own record has more doubts.", "ωB97M-V": 7.31, "PBE0-D3(BJ)": 7.15, "r²SCAN-D4": 7.28, "B2GP-PLYP-D3(BJ)": 7.65, "CCSD(T)": 7.52}, {"member": "e⁻ + ZrOI → ZrI⁻ + O", "note": "In the reference determinant of B2GP-PLYP-D3(BJ), ZrI⁻ is a mixture of spins (⟨S²⟩ is 2.24, against 2.00 for a pure triplet), which makes B2GP-PLYP-D3(BJ) less sure.", "ωB97M-V": 6.53, "PBE0-D3(BJ)": 6.58, "r²SCAN-D4": 6.82, "B2GP-PLYP-D3(BJ)": 6.85, "CCSD(T)": 6.66}, {"member": "e⁻ + ZrOI2 → ZrI2⁻ + O", "note": "The methods disagree on the spin of ZrI2⁻: the quartet is lower in PBE0-D3(BJ) and r²SCAN-D4, by up to 0.13 eV. The relaxed ZrI2⁻ is taken as the doublet in every method.", "ωB97M-V": 5.82, "PBE0-D3(BJ)": 5.92, "r²SCAN-D4": 6.1, "B2GP-PLYP-D3(BJ)": 6.16, "CCSD(T)": 6.03}], "agreement": {"margin": 0.05, "all methods": {"on_each_member's_sign": {"agree": 3, "disagree": 0}, "on_each_pair's_order": {"agree": 3, "disagree": 0}}, "PBE0-D3(BJ) against ωB97M-V": {"on_each_member's_sign": {"agree": 3, "disagree": 0}, "on_each_pair's_order": {"agree": 3, "disagree": 0}, "mean_difference": -0.00333, "mean_absolute_difference_as_percent_of_the_mean_size": 1.6, "mean_absolute_difference_in_changes_between_members_as_percent_of_their_mean_size": 17.4}, "r²SCAN-D4 against ωB97M-V": {"on_each_member's_sign": {"agree": 3, "disagree": 0}, "on_each_pair's_order": {"agree": 3, "disagree": 0}, "mean_difference": 0.18, "mean_absolute_difference_as_percent_of_the_mean_size": 3.1, "mean_absolute_difference_in_changes_between_members_as_percent_of_their_mean_size": 21.5}, "B2GP-PLYP-D3(BJ) against ωB97M-V": {"on_each_member's_sign": {"agree": 3, "disagree": 0}, "on_each_pair's_order": {"agree": 3, "disagree": 0}, "mean_difference": 0.333, "mean_absolute_difference_as_percent_of_the_mean_size": 5.1, "mean_absolute_difference_in_changes_between_members_as_percent_of_their_mean_size": 1.3}, "CCSD(T) against ωB97M-V": {"on_each_member's_sign": {"agree": 3, "disagree": 0}, "on_each_pair's_order": {"agree": 3, "disagree": 0}, "mean_difference": 0.183, "mean_absolute_difference_as_percent_of_the_mean_size": 2.8, "mean_absolute_difference_in_changes_between_members_as_percent_of_their_mean_size": 5.4}}}]}